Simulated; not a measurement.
{"formula": "Ti", "space_group": "P6_3/mmc", "property": "the elastic constants, and the bulk, shear and Young's moduli", "method": {"name": "small strains, starting from the crystal as relaxed in optB86b-vdW", "program": "VASP 6.6.1", "run_in": "optB86b-vdW", "as_run": ["VASP strained the relaxed crystal, in optB86b-vdW."], "in_general": "The cell is strained slightly along each independent direction, its atoms are relaxed, and the elastic constants are read from the stresses, in the ground state's own method and magnetic order. The moduli are Hill's means for a dense polycrystal at 0 K. They say how a perfect crystal gives at first, and nothing of when it yields or breaks. Our DFT code, VASP or ABINIT gives the forces and stresses, and our own scripts fit the constants to them. Outside our DFT code they also relax the atoms, and they correct VASP's stress for its cutoff."}, "notes": ["VASP strained the relaxed crystal, in optB86b-vdW."], "structure": {"cell": {"a": 2.911, "c": 4.608}, "sites": [["Ti", "2c", "1/3", "2/3", 0.25]], "relaxed_in": "optB86b-vdW", "starting_structure": "a measured one from the Crystallography Open Database"}, "values": {"bulk_modulus_in_GPa": 117, "shear_modulus_in_GPa": 47, "Young's_modulus_in_GPa": 125}, "notes_on_the_results": {"notes": ["Elastic constants in GPa (atoms relaxed under strains of about 2%, x along a and y in the plane of a and b): C₁₁ = 183, C₁₂ = 85.4, C₁₃ = 81.5, C₃₃ = 194, C₄₄ = 42.1.", "A polycrystal, by Hill's mean: bulk modulus 117 GPa, shear modulus 47.1 GPa, Young's modulus 125 GPa, Poisson's ratio 0.32."]}, "run_times": {"this_calculation": ["The learned potential PET-OMat, finite-difference Hessian to precondition DFT's relaxation, 4 runs (2 atoms): 1 to 10 s each on 4 vCPUs (Intel Xeon), summing to 21 s.", "VASP, optB86b-vdW relaxation in a fixed cell for the elastic constants, 4 runs (2 atoms, 14,112 k-points): from 79 s (1 step) to 14 min (4 steps) on 16 vCPUs, summing to 24 min.", "Together these used 6.5 vCPU-hours."]}}